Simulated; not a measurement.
{"formula": "Ca2Fe(BO3)2", "space_group": "C2/m", "property": "orbital make-up of the electronic states", "method": {"name": "r²SCAN+U (U = 2.5 eV on Fe), with Löwdin's projections of the states", "program": "our DFT code", "known_error": "In our tests on eleven compounds of Cr to Ni, VASP's U, which acts on other orbitals than our DFT code's, gave the d states 1 to 9 points more of the valence edge, in one made the lowest empty state another band's, and moved the d states' centre up by up to 0.4 eV and the anion's p down by up to 0.6 in the five where those were compared, while another choice of orbitals often changes a share by 10 to 60% of itself."}, "notes": ["Our DFT code projects the states on free atoms' orbitals, made orthogonal by Löwdin's method, and our own script averages over energy, so counts and shares are approximate.", "A shell's centre is the mean energy of the middle 80% of its filled states, over all its element's atoms, and its marks are the means around their 10% and 90% points. Its count includes its share of the bonds, so a formally empty shell has one too.", "What a shell has below the lowest energy that is counted, as in the 2s bands of N, O and F, is left out, so its count can be short.", "Energies are from the valence-band top, and states are counted down to −12 eV. A shell may have gaps between its marks, so its centre is a mean and needn't be a level. Weight in a distant band can pull a mark far out, and the centre too.", "The U lowers the filled states of the shell that it acts on and raises the empty ones, so these figures depend on its size.", "The shares of the highest filled and the lowest empty state are means over any states that are degenerate with them. Those within 0.3 eV can differ, since a flatter band nearby can outweigh that state.", "The rest of the states lies in shells that aren't named, such as most elements' outer s, or in no orbital, as between the atoms. Most metals' empty p shells aren't projected on, so their neighbours' counts and shares take in part of that weight.", "The empty d shell of Ca is projected on for the shares, and not for the counts.", "The d shell of Ca is wide enough to take in part of the neighbours' states, so its weight in the filled states can be too high.", "The remaining notes are on the crystal's structure and ground state.", "In our tests on oxides, the gap in r²SCAN with a U missed measured ones by 0.5 eV on average, and was about as often too wide as too narrow.", "r²SCAN+U can choose the wrong magnetic order, or give one to a crystal that really has none."], "caution": "The crystal's structure or ground state is in some doubt; see the notes after the results.", "values": {"filled_shells": {"Fe 3d": {"electrons_per_atom": 6.2, "centre_eV": -3.41, "lower_mark_eV": -6.4, "upper_mark_eV": -0.3}, "B 2p": {"electrons_per_atom": 1.1, "centre_eV": -6.15, "lower_mark_eV": -7.2, "upper_mark_eV": -4.1}, "O 2p": {"electrons_per_atom": 5.1, "centre_eV": -4.41, "lower_mark_eV": -7.3, "upper_mark_eV": -2.1}}, "shares_within_0.3_eV_of_the_valence_band_top_percent": {"Fe 3d": 86, "O 2p": 11, "Ca 3d": 1, "B 2p": 1, "the rest": 1}, "shares_within_0.3_eV_of_the_conduction_band_bottom_percent": {"Fe 3d": 89, "O 2p": 4, "Ca 3d": 3, "B 2p": 1, "the rest": 2}, "shares_of_the_highest_filled_state_percent": {"Fe 3d": 85, "O 2p": 13, "Ca 3d": 1, "B 2p": 1, "the rest": 1}, "shares_of_the_lowest_empty_state_percent": {"Fe 3d": 74, "Ca 3d": 8, "O 2p": 4, "the rest": 14}}, "structure": {"cell": {"a": 8.726, "b": 5.104, "c": 5.86, "beta": 116.88}, "sites": [["Ca", "4i", 0.2019, 0, 0.6833], ["Fe", "2a", 0, 0, 0], ["B", "4i", 0.4535, 0, 0.2429], ["O", "4i", 0.2797, 0, 0.1375], ["O", "8j", 0.0474, 0.2691, 0.294]], "relaxed_in": "r²SCAN+U (U = 2.5 eV on Fe)", "starting_structure": "a guess, made by putting other elements into a known structure and scaling its cell"}, "ground_state": {"method": "r²SCAN+U", "program": "our DFT code", "energy_above_hull_meV_per_atom": 29, "magnetic_order": "antiferromagnetic"}, "notes_on_the_results": {"notes": ["The remaining notes are on the crystal's structure and ground state.", "The lowest calculated mixture of competing phases rests on the fitted energy of Fe, with which that metal's compounds are usually off by 0.1 eV for each of its atoms, and seldom by over 0.3. Alloys and other metal-rich compounds of Fe are left out in r²SCAN+U, and one of them might lower the mixture.", "The electrons with a U may settle in several states, and this is the lowest that a search found in this cell."]}, "run_times": {"this_property": ["Our DFT code, r²SCAN+U single point with density of states, 2 runs (22 atoms, 100 k-points, 880-point k-mesh for the density of states, spin-polarised): 2.2 to 2.8 min each on 16 vCPUs (AMD EPYC).", "Of these, the runs added for the analysis of the shells (methods run: r²SCAN+U) used 36 vCPU-minutes.", "Of these, the runs added for the analysis of the band edges (methods run: r²SCAN+U) used 45 vCPU-minutes.", "A calculation may also rest on runs that weren't added for it."]}}